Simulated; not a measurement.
{"material": "amorphous Ag₆Te₈₇Se₇", "nominal_atomic_percent": {"Ag": 6.0, "Se": 7.0, "Te": 87.0}, "how_its_cells_were_made": "The learned potential PET-MAD-S 1.6 cooled 6 melts of about 100 atoms (starting temperature 800 K) at 6.1 to 6.6 K/ps, under 1 GPa and with its pressure corrected to DFT's, to 45% of their starting temperature, and then to 300 K in a few ps. VASP, in r²SCAN+rVV10 without spin, then relaxed each glass's atoms and volume at 0 K. The melts were cooled under a load, which was chosen to bring six trial glasses near their measured densities. So fast a quench leaves more disorder than a real glass has, and the composition may really crystallise or unmix.", "cell": "Number 3 of 6. One cell's values scatter about the glass's.", "atoms_in_the_cell": {"Ag": 6, "Se": 7, "Te": 87}, "structure": {"method": "A learned potential's quench, last relaxed in r²SCAN+rVV10 by our DFT code.", "cubic_cell_side_angstrom": 15.084, "positions_angstrom": {"Ag": [[4.1, 9.33, 7.9], [13.13, 12.41, 6.99], [3.64, 5.79, 8.22], [7.5, 6.77, 13.5], [6.53, 1.87, 14.65], [3.06, 14.95, 6.74]], "Se": [[1.47, 4.98, 0.57], [8.23, 14.64, 10.84], [14.13, 7.99, 1.52], [5.8, 5.69, 6.81], [6.64, 5.7, 0.9], [4.5, 7.67, 10.26], [4.67, 14.7, 11.88]], "Te": [[13.81, 4.8, 6.75], [0.21, 11.33, 14.03], [9.69, 4.05, 7.28], [13.37, 9.23, 6.44], [10.13, 11.64, 2.34], [4.34, 3.26, 9.31], [10.41, 12.35, 5.62], [12.35, 11.53, 0.68], [2.73, 1.26, 12.09], [3.87, 13.74, 0.71], [3.56, 11.43, 9.74], [2.16, 11.25, 6.2], [11.32, 4.32, 3.29], [7.62, 12.67, 12.4], [9.57, 4.73, 13.38], [10.72, 9.19, 3.62], [9.43, 14.85, 4.6], [1.69, 4.96, 9.96], [6.9, 2.39, 11.89], [7.25, 11.2, 9.85], [12.93, 2.5, 14.25], [4.88, 3.6, 2.41], [11.95, 11.7, 9.56], [0.9, 12.14, 9.11], [5.72, 8.89, 12.65], [1.27, 12.28, 1.54], [8.34, 7.16, 2.28], [14.1, 10.38, 11.24], [2.38, 9.4, 2.44], [9.63, 6.77, 6.72], [5.52, 7.27, 4.82], [0.11, 8.29, 8.32], [9.52, 13.28, 8.18], [5.97, 5.02, 11.83], [4.78, 8.17, 1.52], [3.11, 8.38, 13.78], [0.78, 3.08, 8.13], [8.87, 8.88, 0.11], [3.59, 5.91, 3.28], [6.76, 2.01, 8.53], [10.81, 11.04, 13.43], [7.25, 7.25, 8.67], [11.41, 7.46, 1.32], [9.91, 5.84, 10.7], [3.67, 12.68, 13.18], [12.13, 5.48, 14.16], [14.96, 3.41, 12.34], [13.11, 3.25, 10.31], [15.08, 14.91, 1.39], [7.11, 14.3, 0.33], [8.86, 8.96, 10.53], [12.23, 14.82, 11.1], [3.44, 14.71, 3.9], [0.08, 12.84, 5.09], [10.67, 1.64, 1.18], [13.2, 14.71, 13.7], [6.75, 9.78, 7.12], [13.07, 14.71, 3.27], [9.88, 14.33, 15.05], [12.27, 8.82, 12.68], [12.08, 6.56, 5.1], [10.52, 0.76, 7.59], [2.57, 2.19, 3.56], [9.92, 1.3, 11.68], [6.12, 12.48, 6.07], [1.19, 14.88, 8.82], [12.58, 5.97, 10.09], [13.97, 3.7, 2.71], [13.74, 1.61, 5.13], [11.1, 9.24, 8.42], [8.66, 3.21, 4.87], [13.32, 0.27, 7.67], [6.18, 1.84, 5.81], [3.35, 2.76, 6.54], [2.26, 7.61, 6.69], [0.32, 5.3, 4.58], [0.94, 13.91, 13.03], [6.25, 10.33, 0.06], [3.6, 5.01, 13.75], [4.01, 11.13, 4.15], [0.14, 6.89, 14.63], [14.35, 10.88, 3.28], [3.7, 2.31, 14.59], [4.97, 13.56, 8.35], [2.21, 8.64, 11.1], [7.13, 14.18, 3.23], [8.42, 3.38, 0.98]]}}, "density": {"method": "The volume that VASP's r²SCAN+rVV10 gave after the learned potential's quench.", "known_error": "It was about 4% under the measured density in 32 chalcogenide glasses and films.", "g_per_cm3": 5.95}, "thermal_conductivity": {"method": "Calculated by the harmonic theory of Allen and Feldman, in r²SCAN+rVV10 without spin, by our plane-wave PAW DFT code. That relaxed the cell's atoms again at its volume, to 0.003 eV/Å, and found its force constants by perturbation theory, at 420 eV and Γ. They were interpolated to 4×4×4 wavevectors. The long-ranged forces of the Born charges are left out in this cell, where the filled and empty levels at that k-point, which may be a defect's, lie within 0.5 eV, and the levels there are smeared by 0.05 eV. A mode's diffusivity sums its couplings to the others by the heat flux, and we gave that sum's delta function a Gaussian's standard deviation of 0.26 meV, which is four spacings of the lower half of the modes. The modes have Bose–Einstein statistics, and the structure is frozen at every temperature. Anharmonicity, the long free paths of sound waves, any electrons' heat and a film's interfaces are left out.", "known_error": "It usually reads low, and it failed its check on changes. For about 35 chalcogenide glasses and films at room temperature, it gave a median of about 0.75 of the measured value, and 0.6 to 1.15 for eight in ten. Most bulk selenides read about 0.7, as did Ge₂Sb₂Te₅, the best-measured film, while one laboratory's films and two Te-rich glasses mostly read high. It followed the changes among bulk Ge–Ga–Se glasses, but among like tellurides it did worse than assuming none. Other temperatures are unchecked, and many such glasses soften or crystallise below 600 K.", "cautions": ["Some of these results are doubtful; see the notes after them."], "at_300_k_w_per_m_k": 0.157, "along_x_y_and_z_at_300_k_w_per_m_k": [0.17, 0.154, 0.148], "by_temperature_w_per_m_k": {"100 K": 0.149, "150 K": 0.154, "200 K": 0.156, "250 K": 0.157, "300 K": 0.157, "400 K": 0.158, "500 K": 0.158, "600 K": 0.158}, "notes_on_the_results": {"cautions": ["In this cell, some interpolated modes away from Γ are imaginary, and are left out."]}}, "run_times": ["r²SCAN+rVV10 relaxation, perturbation theory and Allen–Feldman sums in our DFT code (100 atoms): 4,731 s on 16 vCPUs (AMD EPYC)."]}